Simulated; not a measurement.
{"formula": "ZrCuAs2", "space_group": "P4/nmm", "property": "relaxed structure and formation energy", "method": {"name": "r²SCAN", "program": "dft", "known_error": "On compounds other than oxides and halides in our tests, it missed measured formation enthalpies by 0.06 eV per atom and volumes by 1.6% on average. Its competing phases and elements may have used any of our builds. Put on one zero, their energies agreed within 0.13 meV per atom in nine of ten, but about one magnetic run in fifty ended in another state."}, "notes": ["A learned potential took the relaxation's first steps, and DFT finished it. No distortion of lower symmetry was looked for, except any that an order of spins or orbitals brings, so the crystal may be unstable against one.", "The hull is built from a list of measured and predicted phases of these elements, in the same method. Most of those were relaxed by a learned potential and then loosely by DFT, which in a few left the potential's cell as it was.", "In our tests the cohesive energies of 22 transition metals missed by 0.4 eV per atom on average, and a compound carries its elements' errors in proportion.", "The states at the Fermi level are averaged over about 0.1 eV.", "A label such as As1 counts that element's sites, in the structure's order.", "The formation energy is relative to ω-Zr (lower in r²SCAN than its usual form), fcc Cu and black As (not its usual form).", "Our list of phases has no other structure of this formula, so none was compared."], "structure": {"origin_choice": 2, "cell": {"a": 3.775, "c": 9.51}, "sites": [["Zr", "2c", 0.25, 0.25, 0.2779], ["Cu", "2a", 0.75, 0.25, 0], ["As", "2b", 0.75, 0.25, 0.5], ["As", "2c", 0.25, 0.25, 0.8258]], "relaxed_in": "r²SCAN", "before_relaxation": {"source": "a calculated one from the Alexandria database", "space_group": "P4/nmm", "origin_choice": 2, "cell": {"a": 3.814, "c": 9.485}, "sites": [["Zr", "2c", 0.25, 0.25, 0.2759], ["Cu", "2a", 0.75, 0.25, 0], ["As", "2b", 0.75, 0.25, 0.5], ["As", "2c", 0.25, 0.25, 0.8232]]}}, "values": {"formation_energy_eV_per_atom": -0.676, "energy_above_hull_meV_per_atom": 44, "cohesive_energy_eV_per_atom": 4.51, "band_gap_eV": 0.0, "states_at_fermi_level_per_eV_per_atom": 0.44, "unenhanced_sommerfeld_coefficient_mJ_per_K2_per_mol_of_atoms": 1.03, "density_g_per_cm3": 7.46, "volume_Å3_per_atom": 16.94, "magnetic_order": "none", "dimensions_of_bonding": 3, "is_polar": false, "nearest_neighbours_Å": {"Cu–As": 2.51, "As–As": 2.67, "Zr–As": 2.83}, "neighbours": {"Zr": "8 As (4 at 2.83 and 4 at 2.85 Å), 4 Cu at 3.25 Å and 4 Zr at 3.78 Å", "Cu": "4 As at 2.51 Å, 4 Cu at 2.67 Å and 4 Zr at 3.25 Å [CuAs₄ tetrahedron, angles 97 to 116°]", "As1": "4 As at 2.67 Å and 4 Zr at 2.83 Å", "As2": "4 Cu at 2.51 Å and 4 Zr at 2.85 Å"}, "lowest_mixture_of_other_formulas": [{"formula": "ZrCu2As2", "space_group": "P-3m1", "share_of_atoms": 0.625, "formation_energy_eV_per_atom": -0.577, "structure_is_by_analogy": true}, {"formula": "ZrAs2", "space_group": "Pnma", "share_of_atoms": 0.375, "formation_energy_eV_per_atom": -0.959, "structure_is_from": "the Materials Project"}], "energy_above_that_mixture_meV_per_atom": 44}, "notes_on_the_results": {"notes": ["Through its 8 As, Zr shares faces with 4 Zr, edges with 4 Zr and 4 Cu, and corners with 4 Zr and 8 Cu. Through its 4 As, Cu shares edges with 4 Zr and 4 Cu, and corners with 8 Zr and 4 Cu (Cu–As–Cu 97°).", "No lower state came from starting with parallel or opposed spins."]}, "run_times": {"relaxation_and_ground_state": ["The learned potential PET-MAD, first guess at the structure, which DFT may not use (8 atoms): 13 s on 4 vCPUs (Intel Xeon).", "r²SCAN single point, 9 runs: from 8 s (8 atoms, 72 k-points, spin-polarised) to 28 s (16 atoms, 128 k-points, spin-polarised, light settings) on 4 vCPUs (AMD EPYC), summing to 2.5 min.", "r²SCAN single point, 2 runs (16 atoms, 128 k-points, spin-polarised, light settings): 15 to 16 s each on 16 vCPUs (AMD EPYC).", "r²SCAN relaxation (8 atoms, 294 k-points, 5 steps): 15 s on 4 vCPUs (AMD EPYC).", "r²SCAN relaxation (8 atoms, 648 k-points, 4 steps): 10 s on 16 vCPUs (AMD EPYC).", "r²SCAN single point with band energies (8 atoms, 324 k-points, bands at 160 k-points): 20 s on 4 vCPUs (AMD EPYC).", "Together these used 24 vCPU-minutes."]}}